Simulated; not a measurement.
{"property": "XPS core-level shifts at a defect", "host": "diamond", "formula": "C", "space_group": "Fd-3m", "defect": "Al on a site of C next to Sn on a site of C", "symbol": "Al_C–Sn_C(+1)", "charge": 1, "series": ["Core-level shifts of Al in diamond", "Core-level shifts of Sn in diamond", "Core-level shifts of the host's atoms around a guest on a site of C next to Sn on a site of C in diamond"], "method": "Every value is calculated by DFT, and not measured, in the plane-wave PAW program VASP 6.6.1. The cell has 216 sites, on a lattice from r²SCAN in our DFT code, with one mean-value k-point, a cutoff of 410 eV and the PAW files Al_GW, C and Sn_d. The start is the lowest state of this charge in an earlier search of many sites, shapes and spins, in r²SCAN and HSE06. Its relaxation is in the meta-GGA r²SCAN, as a closed shell. That state's bonds, charges and core levels are used to choose at most three atoms, within 5.5 Å of the defect. On that structure, r²SCAN, the screened hybrid HSE06 and the GGA PBEsol give each one's binding energy as the difference of two total energies (ΔSCF), without and with a whole core hole. Its electron leaves the cell, the valence electrons relax, and the atoms and the other core electrons are held. The hole has no spin, and there is no spin–orbit coupling. Such an energy holds a constant of the PAW file, so only its shift is given, from a reference in the same supercell. Our own code aligns each cell with the perfect one by its far atoms' core levels, and takes out the potential of a charged defect's images, as Kumagai and Oba's point charges (Phys. Rev. B 89, 195205) in the crystal's calculated static permittivity. The warm-ups start from neutral atoms' density, which in a charged cell draws a harmless warning from VASP's mixer (BRMIX).", "definitions": "A positive shift is to a higher binding energy. It's that between two peaks of one sample, with one Fermi level, in the limit of few defects. A defect that moves the Fermi level also moves all the peaks together, which isn't counted. A charged defect's own potential is counted, with no screening by free carriers or by a nearby defect of the other sign. The initial-state part is from the Kohn–Sham core level in the ground state, and the screening part is the rest, which is negative where the electrons screen the hole better than at the reference. The final state is the one that an SCF with a closed shell reached, and there are no satellites, widths or intensities. Few atoms lie beside a dilute defect, so a shift doesn't show that its peak could be seen. A small v is a vacancy.", "lab_check": "This method missed its lab check, whose mark was a mean miss of 25%. On 36 shifts of a host's atom with one or two known bonds changed, r²SCAN's mean miss was 0.63 eV, or 56% of the measured shifts' mean size (59% in HSE06 and 52% in PBEsol). Of the 34 that were measured at 0.3 eV or more, it gave 33 the right sign and 1 almost no shift, but it gave the smaller shift of Si–H in silicon the wrong sign. All are lines of O, C, Si, Ge or As, so no metal's line was checked, and none was measured at a lone defect in a bulk crystal. They are of the same bond at a surface, at an interface or in a film, where its strain, screening and charge differ. Our shift was too large in 13 of the 14 where our defect was charged (mostly O–H), and too small in 15 of the 22 where it was neutral. On 6 shifts between two forms of a guest, mostly in heavily doped or implanted samples, r²SCAN's mean miss was 2.55 eV (89%), with every sign right. Most of that miss is from two shifts in SiO₂ between forms of opposite charge, which it made about 2.5 times too large.", "known_error": "In our tests in r²SCAN, a cell about twice as large moved 35 shifts at 16 charged defects by a mean 0.02 eV (1.5% of their mean size) and at most 0.08, and 12 shifts at 6 neutral ones by a mean 0.04 eV (6%) and at most 0.15, at a deep defect in silicon. A cutoff of 600 eV with harder PAW files for the light elements moved 20 shifts by a mean 0.01 eV (0.7%). Like atoms' core levels in the perfect cells differ by up to 0.04 eV, and mostly by under 0.01, so a shift of under 0.1 eV means little. Searching 61 defects again, with three times the random moves, found a lower state at 7 of their 183 stable charges (4%).", "notes": ["With one k-point, atoms that should be alike beside a deep defect in silicon can differ in their places and shifts, and the most shifted of them is the one given. This host has shown the same error.", "In our tests on a few gas molecules, the frozen core of this PAW file for Al put two Al 2p shifts a mean 0.15 eV (12%) off all-electron ΔSCF's in PySCF."], "lines": [{"line": "Al 2p", "atom": "Al1", "which": "the defect's own Al", "neighbours_in_r²SCAN": "9 C at 1.80 to 2.11 Å and 1 Sn at 2.30 Å", "against": "the line of Al_C(-1) in the same crystal", "shift_eV": {"r²SCAN": 5.41, "HSE06": 5.52, "PBEsol": 5.2}, "agreement_between_methods": "The three methods agree on the sign. They span 0.32 eV, or 6% of their mean size.", "parts_in_r²SCAN_eV": {"initial_state": 5.43, "screening": -0.02}, "alignment_and_images_included_in_r²SCAN_eV": 1.44, "reference_sites_in_r²SCAN": [{"neighbours": "4 C at 1.77 Å"}]}, {"line": "Sn 3d", "atom": "Sn2", "which": "the defect's own Sn", "neighbours_in_r²SCAN": "6 C at 1.95 to 2.37 Å and 1 Al at 2.30 Å", "against": "the line of Sn_C(0) in the same crystal", "shift_eV": {"r²SCAN": 1.1, "HSE06": 1.2, "PBEsol": 1.08}, "agreement_between_methods": "The three methods agree on the sign. They span 0.12 eV, or 11% of their mean size.", "parts_in_r²SCAN_eV": {"initial_state": 1.05, "screening": 0.05}, "alignment_and_images_included_in_r²SCAN_eV": 0.67, "reference_sites_in_r²SCAN": [{"neighbours": "4 C at 1.88 Å"}]}, {"line": "C 1s", "atom": "C5", "which": "the C whose bonds the defect changes most, or one of several such, which is on or near a site of its own, 1.8 Å from the nearest part of the defect", "neighbours_in_r²SCAN": "3 C at 1.50 to 1.61 Å, 1 Al at 1.80 Å and 1 Sn at 2.37 Å", "against": "the line of C in the perfect crystal", "shift_eV": {"r²SCAN": -0.36, "HSE06": -0.35, "PBEsol": -0.31}, "agreement_between_methods": "The three methods agree on the sign. They span 0.05 eV, or 15% of their mean size.", "parts_in_r²SCAN_eV": {"initial_state": -0.14, "screening": -0.22}, "alignment_and_images_included_in_r²SCAN_eV": 0.86, "reference_sites_in_r²SCAN": [{"neighbours": "4 C at 1.54 Å"}]}], "structure_in_r²SCAN": {"shape": "One Al lies between the sites, with 9 C at 1.80 to 2.11 Å and 1 Sn at 2.30 Å. One Sn lies 0.36 Å from a 4-fold site of C, with 6 C at 1.95 to 2.37 Å and 1 Al at 2.30 Å. A 4-fold site of C is empty, 1.11 Å from the Al and 1.19 Å from the Sn. Those two atoms are 2.30 Å apart.", "largest_force_eV_per_Å": 0.03, "triplet_above_the_closed_shell_at_this_structure_and_k_point_eV": 3.54, "nearest_and_most_shifted_atoms": {"columns": "atom, x, y and z (Å from the defect's middle), and initial-state shift (eV; Al 2p, C 1s and Sn 3d) from its own site in the perfect crystal, or for one of the defect's own atoms from its reference", "rows": ["Al1 -0.655 -0.656 -0.656 +5.43", "Sn2 0.669 0.670 0.670 +1.05", "C3 -0.977 -0.977 1.087 -0.12", "C4 -0.977 1.087 -0.977 -0.12", "C5 1.087 -0.979 -0.980 -0.14", "C6 -1.864 0.066 -1.864 +2.18", "C7 -1.864 -1.864 0.066 +2.18", "C8 0.068 -1.865 -1.865 +2.16", "C9 1.899 1.899 -0.204 -0.86", "C10 1.899 -0.204 1.899 -0.86", "C11 -0.203 1.901 1.901 -0.87", "C12 -0.893 -0.894 -2.739 +1.96", "C13 -0.893 -2.739 -0.894 +1.96", "C14 -2.739 -0.893 -0.893 +1.97", "C15 1.841 -1.848 -0.016 +0.74", "C16 -1.848 -0.015 1.841 +0.75", "C17 -1.796 -1.797 -3.580 +1.06", "C18 -3.580 -1.796 -1.796 +1.06"]}, "references": {"Al_C(-1)": "One Al lies on a 4-fold site of C, with 4 C at 1.77 Å.", "Sn_C(0)": "One Sn lies on a 4-fold site of C, with 4 C at 1.88 Å."}, "primitive_cell_Å": ["0.0000 1.7799 -1.7799", "-1.7799 -1.7799 0.0000", "0.0000 1.7799 1.7799"], "supercell_matrix": [[-3, 0, 3], [-3, 0, -3], [-3, -6, -3]], "nearest_image_Å": 10.7}, "run_times": ["r²SCAN relaxation in VASP, with core levels and a triplet's single point, 3 runs (216 atoms): 354 to 413 s each on 16 vCPUs (AMD EPYC).", "r²SCAN relaxation of the perfect cell in VASP, with core levels and Bader charges (216 atoms): 156 s on 16 vCPUs (AMD EPYC).", "r²SCAN single point in VASP, and its Bader charges in critic2 (216 atoms): 141 s on 16 vCPUs (AMD EPYC).", "r²SCAN single points without a core hole and with each, in VASP, from a semilocal warm-up, 4 runs (216 atoms): 201 to 316 s each on 16 vCPUs (AMD EPYC, Intel Xeon).", "HSE06 single point without a core hole, in VASP, from a semilocal warm-up, 4 runs (216 atoms): 345 to 481 s each on 16 vCPUs (AMD EPYC).", "HSE06 single point with a core hole, in VASP, from a semilocal warm-up, 6 runs (216 atoms): 288 to 507 s each on 16 vCPUs (AMD EPYC, Intel Xeon).", "PBEsol single points without a core hole and with each, in VASP, from a semilocal warm-up, 4 runs (216 atoms): 115 to 267 s each on 16 vCPUs (AMD EPYC).", "PBEsol single point without a core hole, in VASP, from a semilocal warm-up (216 atoms): 80 s on 16 vCPUs (AMD EPYC)."]}